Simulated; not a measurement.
{"step": "CH3CH* → CH3C* + H*", "face": "Ir(211)", "about": "Part of a network of reactions for the thermal atomic layer deposition of Ir on itself. The slab was cut from the crystal at rev-vdW-DF2's lattice (a = 3.859 Å), and is 8.5 Å thick, with its lowest 50% of atoms held. It has (111) terraces three atoms wide, between (100) steps. In rev-vdW-DF2's tests of this slab with Cl, CO and an adatom, a finer k-mesh than the energies' moved an energy of adsorption by up to 0.008 eV (0.4%), a wider cell (where the site was the same) by 0.009 eV (0.5%), and more held layers by 0.02 eV (1.2%), where the percentages are of those energies' mean size.", "method": "Plane-wave PAW DFT in our DFT code. rev-vdW-DF2 made the structures and vibrations, from starts that learned potentials proposed, and r²SCAN+rVV10, optB88-vdW and RPBE are single points on those structures. optB88-vdW is close kin to rev-vdW-DF2, so their agreement shows little, and RPBE has no dispersion, so it binds large fragments too weakly. A star marks what is adsorbed. Each fragment is alone in its cell on a clean face, where a film that grows is crowded and rough. Energies are electronic, with no zero-point energy unless they say so. The slab is Ir72, with its lowest 36 atoms held, in a cell of 1.09 nm² by 25 Å, with a dipole correction. Its k-mesh is 2×2 shifted for structures and 3×3 shifted for energies, which are extrapolated from a Gaussian smearing of 0.2 eV. Each energy had a search for lower electronic states. rev-vdW-DF2's also tested for a magnet, and the other methods have spin only where it found one. Wavenumbers are with the slab held still, so by the reduced mass the stretch of a bond to one of its atoms is too low, by up to about half where that atom is much the lighter. Reactants and products are each at their lowest found, and apart, from runs that aren't among those timed here. Atoms count as bonded within 1.22 times the sum of their covalent radii plus 0.1 Å, and hollows of different stacking aren't told apart.", "search": "The learned potential PET-MAD began 18 scans and 40 guesses with the bonds half made, and refined the lowest, which it also tried at 24 other places. Another learned potential climbed from 32 copies of the lowest tops. DFT tried 4 of the lowest paths, and a lower one may exist. Moves between sites and conformers are taken to be faster than the step. One calculator jumped between all these structures, which is the likely cause of any warning on its trajectory's energy.", "known_errors": ["Against 15 barriers of small molecules on Ru, Rh, Ir and NiAl, derived from measurements (three are those of functionals that match molecular beams, one of them RPBE), the mean absolute error was 0.41 eV (46% of the mean size) in rev-vdW-DF2, 0.50 (55%) in r²SCAN+rVV10, 0.35 (39%) in optB88-vdW and 0.16 (18%) in RPBE. On average rev-vdW-DF2 put the 7 from the gas 0.56 eV (77%) too low, the 5 splittings on the surface 0.29 eV (31%) too low and the 3 recombinations 0.28 eV (22%) too high. In rev-vdW-DF2, 29 differences between them of over 0.2 eV (0.87 on average) were 58% off, and 86% had the right sign. So rev-vdW-DF2 missed our pass mark (0.2 eV and 25%, with differences under 50% off and 85% right in sign). RPBE met it. Trends between faces are barely tested. No measured case had a halogen, a precursor or a large ligand, or was on Mo or a silicide.", "A random 162 steps were searched again on PET-MAD alone, about three times as hard and from another seed. In rev-vdW-DF2 its top was over 0.1 eV lower (about 14% of a typical barrier) in 24, and that much higher in 11. Only 10 of the lower ones were converged saddles that lead to the products, and those were at most 0.5 eV lower.", "As a test of the program alone, VASP made r²SCAN+rVV10 single points on the same structures for 1099 steps of smaller fragments without spin. Its barriers differed from our DFT code's by a mean 0.004 eV (0.6% of their mean size), and by at most 0.03."], "outcome": "The top is a saddle that was converged on DFT's forces, with a negative curvature along its mode. DFT relaxations from its two sides gave the structures before and after it. Those could stop at 0.05 eV/Å, so either may be a shelf and no true minimum.", "top_above_the_reactants_eV": {"rev-vdW-DF2": 0.35, "r²SCAN+rVV10": 0.31, "optB88-vdW": 0.42, "RPBE": 0.37, "range": "0.11 eV, 30% of their mean size (0.11 eV without RPBE)"}, "reaction_energy_eV": {"rev-vdW-DF2": -0.57, "r²SCAN+rVV10": -0.68, "optB88-vdW": -0.48, "RPBE": -0.44, "range": "0.24 eV, 44% of their mean size (0.20 eV without RPBE)", "signs": "agree"}, "rates": {"about": "By transition-state theory, at kT/h over the highest in free energy of the top and the two sides, with no tunnelling, diffusion or count of equivalent paths. Where two fragments meet, a constant is per site, and is to be multiplied by both coverages. The adsorbate's atoms vibrate harmonically on a rigid slab, with imaginary modes and those under 50 cm⁻¹ raised to that, which understates the entropy of what is loosely bound.", "°C": [200, 300, 400], "forward": {"rev-vdW-DF2_zero_point_change_to_the_top_eV": -0.12, "rev-vdW-DF2_prefactor_over_the_top_at_300_°C_per_s": "1.0e+13", "log10_rate_constant_per_s": {"rev-vdW-DF2": [10.5, 11.0, 11.3], "r²SCAN+rVV10": [10.9, 11.3, 11.6], "optB88-vdW": [9.7, 10.4, 10.8], "RPBE": [10.3, 10.8, 11.2], "range": [1.2, 0.9, 0.8], "range_without_RPBE": [1.2, 0.9, 0.8]}}, "backward": {"rev-vdW-DF2_zero_point_change_to_the_top_eV": -0.01, "rev-vdW-DF2_prefactor_over_the_top_at_300_°C_per_s": "2.7e+13", "log10_rate_constant_per_s": {"rev-vdW-DF2": [3.7, 5.4, 6.6], "r²SCAN+rVV10": [2.9, 4.8, 6.1], "optB88-vdW": [3.9, 5.6, 6.8], "RPBE": [4.9, 6.4, 7.5], "range": [2.0, 1.6, 1.4], "range_without_RPBE": [1.0, 0.8, 0.7]}}}, "in_rev-vdW-DF2": {"apart": {"CH3CH*": "C to 2 Ir", "CH3C*": "C to 3 Ir", "H*": "H to 2 Ir"}, "along_the_path": {"before": {"eV_against_the_top_on_the_structures_mesh": -0.37, "parting_C1–H2_Å": 1.1, "bonded": "C to 2 Ir"}, "top": {"eV_against_the_top_on_the_structures_mesh": 0.0, "parting_C1–H2_Å": 1.38, "bonded": "C to 2 Ir; H to 1 Ir"}, "after": {"eV_against_the_top_on_the_structures_mesh": -0.87, "parting_C1–H2_Å": 2.8, "bonded": "C to 2 Ir; H to 2 Ir"}}, "at_the_top": {"bonds_to_the_slab_Å": {"C1–Ir(s)": [1.94, 2.02], "H2–Ir(s)": [1.71]}, "own_bonds_Å": {"C1–H2": 1.38, "C1–C3": 1.49, "C3–H4": 1.1, "C3–H5": 1.1, "C3–H6": 1.1}, "bader_charge_e": -0.13, "bader_charges_e": {"C1": -0.31, "H2": 0.02, "C3": 0.04, "H4": 0.05, "H5": 0.03, "H6": 0.04}, "work_function_eV": {"clean": 5.53, "with_it": 4.93}, "d_band_centre_of_the_bonded_atoms_when_clean_eV": -1.9, "largest_move_of_a_slab_atom_Å": 0.12, "wavenumbers_cm-1": "494i 49 106 158 329 422 481 720 955 1006 1128 1328 1401 1408 1817 2923 2986 3015", "structure_Å": "C1 0.00 0.00 1.49; H2 -0.21 1.36 1.62; C3 -0.30 -0.54 2.85; H4 -0.31 -1.64 2.81; H5 -1.27 -0.18 3.23; H6 0.49 -0.24 3.56; Ir(s) -0.96 1.10 0.10; Ir(s) 1.16 -0.68 0.09"}}, "run_times": ["a search for a fragment's poses with the learned potential PET-MAD (78 atoms): 177 s on 16 vCPUs (AMD EPYC).", "a search for a step's saddles with the learned potential PET-MAD (78 atoms): 1,002 s on 16 vCPUs (AMD EPYC).", "rev-vdW-DF2 search for a saddle and its ends in our DFT code, with the learned potential PET-MAD choosing the steps, 2 runs (78 atoms): 768 to 1,808 s each on 16 vCPUs (AMD EPYC, Intel Xeon).", "rev-vdW-DF2 relaxation of a slab in our DFT code (72 atoms): 37 s on 16 vCPUs (AMD EPYC).", "rev-vdW-DF2 single point on a slab in our DFT code, with a search for lower electronic states, 3 runs (72 to 78 atoms): 23 to 339 s each on 16 vCPUs (AMD EPYC).", "r²SCAN+rVV10 single point on a slab in our DFT code, with a search for lower electronic states, 2 runs (72 to 78 atoms): 120 to 172 s each on 16 vCPUs (AMD EPYC).", "optB88-vdW single point on a slab in our DFT code, with a search for lower electronic states, 2 runs (72 to 78 atoms): 48 to 108 s each on 16 vCPUs (AMD EPYC).", "RPBE single point on a slab in our DFT code, with a search for lower electronic states, 2 runs (72 to 78 atoms): 37 to 55 s each on 16 vCPUs (AMD EPYC).", "searches for saddles and their ends with a learned potential, and not DFT (78 atoms): 24 s on one shared H100.", "rev-vdW-DF2 force constants of an adsorbate by finite differences in our DFT code (78 atoms): 1,217 s on 16 vCPUs (Intel Xeon)."]}